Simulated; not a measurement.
{"formula": "RbBiCuBr6", "space_group": "P1", "property": "refractive index and optical absorption", "method": {"name": "r²SCAN+rVV10 by independent particles, moved to HSE06's gap, without excitons, local fields, phonons or spin–orbit coupling", "program": "dft", "known_error": "We have no test on magnets, and in our tests on 54 other crystals with direct gaps over 1.2 eV, it missed the refractive index measured below the gap by 3% on average."}, "notes": ["In a magnet one shift for all transitions is crude, and those within an ion's own shell, which colour many such crystals, are missing. With Bi, spin–orbit coupling could lower the edge by anything from almost nothing to about 1.2 eV, and no value from this spectrum is corrected for that. If p, d or f levels of Bi form a band edge, spin–orbit coupling mixes them, which can brighten a weak or forbidden transition, though not one that parity forbids.", "Spin–orbit coupling, which is left out, may change the gap and this spectrum.", "The onsets share the error of HSE06's gap. In our tests on 44 magnetic insulators of 3d metals, HSE06 missed the measured gap, mostly an edge of absorption, by 0.7 eV on average, and was usually too wide.", "The remaining notes are on the crystal's structure and ground state.", "r²SCAN binds monovalent Cu in halides too weakly against divalent Cu and the metal, by 0.3 to 0.5 eV for each Cu atom in our tests against measurement. So it makes the real CuCl, CuBr and CuI unstable, and halides with less Cu too stable.", "Without a U, the gap in r²SCAN+rVV10 of a compound with moments on an open d shell can be several times too narrow.", "r²SCAN+rVV10 can choose the wrong magnetic order, or give one to a crystal that really has none."], "caution": "The crystal's structure or ground state is in some doubt; see the notes after the results.", "structure": {"cell": {"a": 6.86, "b": 6.906, "c": 7.244, "alpha": 93.34, "beta": 96.24, "gamma": 112.51}, "sites": [["Rb", "1a", 0, 0, 0], ["Bi", "1a", 0.3779, 0.6582, 0.5079], ["Cu", "1a", 0.7466, 0.3294, 0.4622], ["Br", "1a", 0.0157, 0.5881, 0.2425], ["Br", "1a", 0.0585, 0.3202, 0.6585], ["Br", "1a", 0.4259, 0.9672, 0.7859], ["Br", "1a", 0.454, 0.3509, 0.2542], ["Br", "1a", 0.6642, -0.0266, 0.3121], ["Br", "1a", 0.7037, 0.5552, 0.7152]], "relaxed_in": "r²SCAN+rVV10", "starting_structure": "a calculated one from the Alexandria database"}, "values": {"refractive_index_at_long_wavelengths": 2.03, "electronic_permittivity": 4.1, "refractive_index_at_589_nm": 2.06, "refractive_index_at_589_nm_by_polarisation": {"at 48° from c": 1.81, "at 28° from a": 2.14, "at 42° from c": 2.22}, "birefringence_at_long_wavelengths": 0.142, "birefringence_at_589_nm": 0.416, "abbe_number": null, "onset_of_direct_absorption_at_1_per_μm_eV": 1.88, "onset_above_band_gap_eV": 0.04, "onset_of_direct_absorption_at_10_per_μm_eV": 4.43, "direct_absorption_at_589_nm_per_μm": 1.1, "efficiency_of_an_ideal_solar_cell_0.5_μm_thick_by_direct_absorption_percent": 23.6}, "ground_state": {"method": "r²SCAN+rVV10", "program": "dft", "energy_above_hull_meV_per_atom": 57, "magnetic_order": "antiferromagnetic", "kind_of_order_is_decided_in_this_method": false}, "notes_on_the_results": {"notes": ["Every transition is moved up by 0.93 eV, which makes the least direct gap 1.87 eV, as in HSE06. That is also its band gap, to within 0.02 eV.", "The transition across r²SCAN+rVV10's least direct gap is weak: its Kane energy 2|p|²/m is 0.02 eV, as a mean over polarisations. The first transition at that point whose mean Kane energy is 1 eV or more lies 2.76 eV higher.", "The polarisations' onsets lie close together: their spread, from where one reaches 1 per μm to where all do, is 0.04 eV.", "Up to 9 eV, the mean ε₂, smoothed by 0.1 eV, has 5 peaks, of which the lowest in energy and the most prominent are 0.75 at 2.0 eV, 0.94 at 2.7 eV, 4.5 at 4.9 eV and 6.0 at 5.6 eV.", "Light of 589 nm lies above the direct gap, so the index there is the real part of a complex one, which we haven't tested and which can change fast with the wavelength. The mean index doesn't rise from 656 nm to 486, where it is 2.36 and 2.17, so it has no Abbe number.", "Sunlight (AM1.5G) offers 18.4 mA/cm² above the band gap of 1.85 eV, of which a film 500 nm thick on a mirror, with no reflection at its front, absorbs 16.6. With only the radiative loss of a perfect absorber with that gap, a film's efficiency would be 23.6%.", "The remaining notes are on the crystal's structure and ground state.", "The magnetic order is undecided, since the lowest states are too close to rank with confidence.", "The gap depends on the order: in r²SCAN+rVV10 and on the same k-points, another state, with a net moment of 1.0 μB per formula unit, has a gap that is 0.12 eV narrower."]}, "run_times": {"this_property": ["HSE06 single point with band energies (18 atoms, 18 k-points, bands at 7 k-points, spin-polarised): 66 s on 32 vCPUs (Intel Xeon).", "r²SCAN+rVV10 single point with independent-particle optics (18 atoms, 72 k-points, 192 bands, k·p interpolation between the k-points, spin-polarised): 3.0 min on 16 vCPUs (Intel Xeon).", "r²SCAN+rVV10 single point with independent-particle optics (18 atoms, 72 k-points, 1 k-point for the optics, 31 empty bands, spin-polarised): 2.5 min on 16 vCPUs (Intel Xeon).", "Together these used 2.1 vCPU-hours."]}}